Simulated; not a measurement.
{"formula": "Rb2NaFeO3", "space_group": "Cmme", "property": "relaxed structure and formation energy", "method": {"name": "r²SCAN+U (U = 2.5 eV on Fe)", "program": "dft", "known_error": "On oxides and halides with a U in our tests, it missed measured formation enthalpies by 0.03 eV per atom and volumes by 1% on average. Its competing phases and elements may have used any of our builds. Put on one zero, their energies agreed within 0.13 meV per atom in nine of ten, but about one magnetic run in fifty ended in another state."}, "notes": ["A learned potential took the relaxation's first steps, and DFT finished it. No distortion of lower symmetry was looked for, except any that an order of spins or orbitals brings, so the crystal may be unstable against one.", "The hull is built from a list of measured and predicted phases of these elements, in the same method. Most of those were relaxed by a learned potential and then loosely by DFT, which in a few left the potential's cell as it was.", "The energies of the metals with a U, and of O₂, F₂ and Cl₂, each have a shift that is fitted to measured formation enthalpies.", "A label such as Rb1 counts that element's sites, in the structure's order.", "The formation energy is relative to bcc Rb, bcc Na, Fe's fitted energy and O₂'s fitted energy.", "Our list of phases has no other structure of this formula, so none was compared.", "Its gap is called direct or indirect in the zone of the magnetic cell, which is twice as large as the crystal's primitive cell and folds its bands.", "In our tests on oxides, the gap in r²SCAN with a U missed measured ones by 0.5 eV on average, and was about as often too wide as too narrow.", "r²SCAN+U can choose the wrong magnetic order, or give one to a crystal that really has none."], "values": {"formation_energy_eV_per_atom": -1.638, "energy_above_hull_meV_per_atom": 0, "band_gap_eV": 3.24, "gap_is_direct": false, "least_direct_gap_eV": 3.27, "density_g_per_cm3": 4.07, "volume_Å3_per_atom": 17.37, "magnetic_order": "antiferromagnetic", "kind_of_order_is_decided_in_this_method": true, "net_moment_μB_per_formula_unit": 0.0, "dimensions_of_bonding": 3, "is_polar": false, "nearest_neighbours_Å": {"Fe–O": 1.88, "Na–O": 2.38, "Rb–O": 2.83}, "neighbours": {"Rb1": "6 O (2 at 2.83 and 4 at 2.94 Å)", "Rb2": "8 O (4 at 2.84 and 4 at 3.51 Å), 4 Fe (2 at 3.37, 1 at 3.38 and 1 at 3.50 Å) and 4 Na at 3.40 Å [2 more O at 4.08 Å]", "Na": "4 O at 2.38 Å [NaO₄ tetrahedron, angles 98 to 117°]", "Fe": "4 O (2 at 1.88 and 2 at 1.93 Å) [FeO₄ tetrahedron]", "O1": "2 Fe at 1.93 Å (180° apart) and 4 Rb (2 at 2.83 and 2 at 2.84 Å)", "O2": "1 Fe at 1.88 Å, 2 Na at 2.38 Å and 5 Rb (1 at 2.84, 2 at 2.94 and 2 at 3.51 Å)"}, "shortest_distances_of_other_pairs_Å": {"Rb–Rb": 3.13, "Na–Na": 3.13, "Fe–Fe": 3.85, "Na–Fe": 3.97}, "lowest_mixture_of_other_formulas": [{"formula": "Rb3FeO3", "space_group": "C2/m", "share_of_atoms": 0.5, "formation_energy_eV_per_atom": -1.588, "structure_is_from": "the Materials Project"}, {"formula": "RbNa2FeO3", "space_group": "Pnma", "share_of_atoms": 0.5, "formation_energy_eV_per_atom": -1.676, "structure_is_by_analogy": true}], "energy_above_that_mixture_meV_per_atom": -6}, "structure": {"cell": {"a": 6.255, "b": 11.303, "c": 6.879}, "sites": [["Rb", "4a", 0.25, 0, 0], ["Rb", "4g", 0, 0.25, 0.3449], ["Na", "4b", 0.25, 0, 0.5], ["Fe", "4g", 0, 0.25, 0.8364], ["O", "4e", 0.25, 0.25, 0], ["O", "8m", 0, 0.1107, 0.6879]], "relaxed_in": "r²SCAN+U (U = 2.5 eV on Fe)", "before_relaxation": {"source": "a calculated one from the Open Quantum Materials Database", "space_group": "Cmme", "cell": {"a": 6.314, "b": 11.191, "c": 6.85}, "sites": [["Rb", "4a", 0.25, 0, 0], ["Rb", "4g", 0, 0.25, 0.3421], ["Na", "4b", 0.25, 0, 0.5], ["Fe", "4g", 0, 0.25, 0.8333], ["O", "4e", 0.25, 0.25, 0], ["O", "8m", 0, 0.1089, 0.6859]]}}, "notes_on_the_results": {"notes": ["Through its 4 O, Na shares edges with 2 Na, and corners with 4 Fe. Through its 4 O, Fe shares corners with 4 Na and 2 Fe (Fe–O–Fe 180°). That count leaves out Rb.", "The relaxed crystal is itself among the listed phases, one from OQMD.", "Occupations of the d shells' natural orbitals, out of 1 for each spin, with U = 2.5 eV on Fe: Fe, majority 1.00 × 2, 0.99 × 3 and minority 0.24 × 2, 0.21, 0.15, 0.14."]}, "run_times": {"relaxation_and_ground_state": ["The learned potential PET-OMat, first guess at the structure, which DFT may not use (14 atoms): 9 s on 4 vCPUs (AMD EPYC).", "r²SCAN+U single point, 12 runs (spin-polarised): from 8 s (14 atoms, 36 k-points, light settings) to 22 s (28 atoms, 24 k-points, light settings) on 4 vCPUs, summing to 2.8 min.", "r²SCAN+U single point, 4 runs (spin-polarised): from 13 s (28 atoms, 18 k-points, light settings) to 20 s (14 atoms, 180 k-points) on 16 vCPUs, summing to 61 s.", "r²SCAN+U relaxation, 2 runs (spin-polarised): 13 s (14 atoms, 36 k-points, 5 steps) and 31 s (28 atoms, 24 k-points, 6 steps) on 16 vCPUs (Intel Xeon).", "r²SCAN+U single point (14 atoms, 36 k-points, light settings): 5 s on 4 vCPUs (AMD EPYC).", "r²SCAN+U single point with band energies, 2 runs (28 atoms, 96 k-points, spin-polarised): 28 s (bands at 16 k-points) and 50 s (bands at 59 k-points) on 16 vCPUs (Intel Xeon).", "Together these used 61 vCPU-minutes."]}}